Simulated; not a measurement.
{"formula": "TmPt3", "space_group": "Pm-3m", "property": "relaxed structure and ground state", "method": {"name": "optB88-vdW", "program": "VASP 6.6.1", "in_general": "The crystal is relaxed with density functional theory in VASP, a plane-wave PAW code, using optB88-vdW, a nonlocal van der Waals functional, with spin. DFT starts from a learned potential's guess (PET-MAD or PET-OMat) where that lies near the starting structure, and from the starting structure too where the guess goes far. A few collinear magnetic orders are tried wherever a moment survives, and the relaxation keeps the starting symmetry unless such an order lowers it. All this is at 0 K, for perfectly ordered crystals, without zero-point energy, spin–orbit coupling or a Hubbard U. VASP gives the energies, forces and stresses, and our own optimiser moves the atoms and the cell, with the stress corrected for the finite cutoff.", "caveats": ["Holding 4f in the core can leave false steps in formation energy against La and Lu, which keep it in the valence. We haven't measured them in optB88-vdW. A frozen 4f shell overstates the lanthanides' contraction. In our r²SCAN tests against measured cells, insulators' volumes were typically 2% too large with Pr or Nd and 1 to 2% too small with Dy to Tm, against 0.5% too large with Y, La or Lu.", "Our PAW files hold the 4f electrons of Tm in the core, as those of a trivalent ion, so its 4f moments and levels are left out unless a method treats that shell by name."]}, "notes": ["Tm is calculated as trivalent, with its 4f electrons held in the core, so their moment and levels are left out.", "Holding 4f in the core can leave false steps in formation energy against La and Lu, which keep it in the valence. We haven't measured them in optB88-vdW. A frozen 4f shell overstates the lanthanides' contraction. In our r²SCAN tests against measured cells, insulators' volumes were typically 2% too large with Pr or Nd and 1 to 2% too small with Dy to Tm, against 0.5% too large with Y, La or Lu."], "values": {"volume_Å3_per_atom": 17.13, "density_g_per_cm3": 18.28, "formation_energy_eV_per_atom": -1.126, "band_gap_eV": 0.0, "magnetic_order_without_4f_moments": "none"}, "structure": {"cell": {"a": 4.092}, "sites": [["Tm", "1a", 0, 0, 0], ["Pt", "3c", 0, 0.5, 0.5]], "relaxed_in": "optB88-vdW", "starting_structure": "a measured one from the Crystallography Open Database", "before_relaxation": {"space_group": "Pm-3m", "cell": {"a": 4.04}, "sites": [["Tm", "1a", 0, 0, 0], ["Pt", "3c", 0, 0.5, 0.5]]}}, "measured": ["Measured at an unlisted temperature: a = 4.040 Å (Erdmann and Keller, Journal of Solid State Chemistry 7, 40, 1973; COD 1523571). The relaxed volume is 3.9% larger."], "notes_on_the_results": {"notes": ["Relaxed TmPt₃: space group Pm-3m, 4 atoms in the primitive cell, 17.13 Å³ per atom, 18.28 g/cm³", "Neighbours: Tm has 12 Pt at 2.89 Å [cuboctahedron]. Pt has 4 Tm at 2.89 Å and 8 Pt at 2.89 Å [cuboctahedron].", "Formation energy: −1.126 eV per atom, from hcp Tm (space group P6_3/mmc) and fcc Pt (space group Fm-3m).", "Magnetism: no moments. No lower state came from starting with parallel spins. Tm's 4f moment is left out, since its 4f electrons are held in the core.", "Band gap (optB88-vdW): none, so it is a metal. The density of states at the Fermi level, averaged over about 0.1 eV, is 0.78 per eV per atom."]}, "run_times": {"this_calculation": ["VASP, optB88-vdW single point, 3 runs (4 atoms, light settings): from 13 s (500 k-points) to 23 s (500 k-points, spin-polarised) on 16 vCPUs, summing to 58 s.", "The learned potential PET-OMat, finite-difference Hessian to precondition DFT's relaxation, 2 runs (4 atoms): 9 s each on 4 vCPUs (AMD EPYC).", "VASP, optB88-vdW relaxation, 2 runs (4 atoms, 3 steps): 65 s (1,458 k-points) and 3.2 min (250 k-points) on 16 vCPUs.", "VASP, optB88-vdW single point with band energies (4 atoms, 686 k-points, bands at 78 k-points): 28 s on 16 vCPUs (Intel Xeon).", "Together these used 93 vCPU-minutes."]}}